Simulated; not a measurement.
{"formula": "Y2RuSn2", "space_group": "C2/m", "property": "Mössbauer parameters", "of": {"nucleus": "119Sn"}, "method": {"name": "r²SCAN", "program": "dft", "known_error": "In our tests its isomer shifts missed 27 measured ones by 0.12 mm/s on average, and its splittings were typically a quarter off, and too large for tin(II)."}, "notes": ["The parameters are for atoms at rest. Velocities are for the γ ray of 23.87 keV. The splitting has the sign of eQVzz, for the excited level's tabulated quadrupole moment Q of −132 mb (Stone, IAEA, INDC(NDS)-0833, 2021). A site's number counts its element's sites in the structure's order.", "The isomer shift is against CaSnO₃ or SnO₂, from the density at the nucleus by a straight line that is fitted to the measured shifts of 27 sites. How well it ranks similar crystals hasn't been tested.", "Spin–orbit coupling is left out, which can move the gradients at and beside Sn. In our tests it moved some heavy elements' by next to nothing, and Bi's in Bi₂Se₃ by over half."], "caution": "The crystal's structure or ground state is in some doubt; see the notes after the results.", "values": {"sites": {"Sn1": {"isomer_shift_mm_per_s": 1.75, "quadrupole_splitting_mm_per_s": -1.59, "Vzz_1e21_V_per_m2": 17.7, "asymmetry": 0.71, "Vzz_axis": "at 76° to its shortest bond (to Ru)"}, "Sn2": {"isomer_shift_mm_per_s": 1.78, "quadrupole_splitting_mm_per_s": -1.28, "Vzz_1e21_V_per_m2": 15.2, "asymmetry": 0.34, "Vzz_axis": "towards a neighbouring Sn"}}, "mean_isomer_shift_mm_per_s": 1.77}, "structure": {"cell": {"a": 11.004, "b": 4.435, "c": 10.976, "beta": 115.44}, "sites": [["Y", "4i", -0.0008, 0, 0.3308], ["Y", "4i", 0.1861, 0, 0.1267], ["Ru", "4i", 0.2806, 0, 0.6695], ["Sn", "4i", 0.3426, 0, 0.4477], ["Sn", "4i", 0.4716, 0, 0.1174]], "relaxed_in": "r²SCAN", "starting_structure": "a guess, made by putting other elements into another crystal's structure, and relaxing or resizing it with learned potentials"}, "ground_state": {"method": "r²SCAN", "program": "dft", "energy_above_hull_meV_per_atom": 15, "magnetic_order": "none"}, "notes_on_the_results": {"notes": ["By Löwdin's projections, Sn1's valence shell holds 1.33 s and 2.90 p electrons, of which the p orbital along the axis of Vzz holds 0.86 electrons, and the two across it 1.02 each on average; Sn2's valence shell holds 1.34 s and 3.17 p electrons, of which the p orbital along the axis of Vzz holds 0.90 electrons, and the two across it 1.14 each on average. These counts move charge from anions to cations, so they compare only between sites with like neighbours, and to about 0.03 electron. In our tests such counts followed large changes of a gradient, but not always those of about 10%. In a few test crystals an s electron was worth about +3.6 mm/s of shift, and a p electron −0.4.", "The remaining notes are on the crystal's structure and ground state.", "The crystal's relaxation moved far from the starting structure.", "Learned potentials relaxed some other structures of this formula and put them higher, and DFT didn't calculate them, so one may still be lower."]}, "run_times": {"this_property": ["r²SCAN single point with electric field gradients, 2 runs (10 atoms): 29 s (960 k-points) and 43 s (1,800 k-points) on 16 vCPUs (AMD EPYC).", "r²SCAN single point (10 atoms, 450 k-points): 19 s on 16 vCPUs (AMD EPYC).", "Together these used 24 vCPU-minutes."]}}